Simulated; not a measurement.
{"formula": "Hf2Pd", "space_group": "I4/mmm", "property": "electron–phonon coupling and superconductivity", "method": {"name": "Harmonic phonons and their coupling to the electrons by linear response in r²SCAN, without spin–orbit coupling, and then the isotropic Eliashberg equations, with an assumed μ* of 0.13, the conventional value (arXiv:cond-mat/9604124), which we take at the phonons' root mean square energy", "program": "dft", "known_error": "In our tests on 39 superconductors it gave 0.3 to 5.5 times the measured transition temperature, and typically 1.3 times, on 20 its λ was typically 1.5 times the value inferred from experiment, and a few metals that hardly superconduct, or don't, got transitions of up to 12 K."}, "notes": ["The mesh of phonons stands for a supercell 13 Å wide. The electrons' smearing of 0.4 eV, with which the phonons were calculated, can hide a weak charge-density wave. For the sums over the Fermi surface, the phonons and their coupling were interpolated onto a much denser mesh.", "The anisotropic transition temperature is from equations that let the gap vary over the Fermi surface, and follow the density of states away from the Fermi level.", "A transition temperature of zero means that none was found down to 0.1 K."], "structure": {"cell": {"a": 3.268, "c": 10.824}, "sites": [["Hf", "4e", 0, 0, 0.3419], ["Pd", "2a", 0, 0, 0]], "relaxed_in": "r²SCAN", "starting_structure": "a measured one from the Crystallography Open Database"}, "values": {"electron_phonon_coupling_lambda": 0.36, "lambda_by_the_element_that_moves": {"Hf": 0.21, "Pd": 0.15}, "three_lowest_branches_share_of_lambda_percent": 54, "most_strongly_coupled_share_of_the_zone_that_gives_half_of_lambda_percent": 41, "superconducting_temperature_K": 0.0, "superconducting_temperature_at_other_mu_star_K": {"0.10": 0.24, "0.16": 0}, "superconducting_temperature_anisotropic_K": 0.15, "sommerfeld_coefficient_with_phonon_enhancement_mJ_per_K2_per_mol_of_formula_units": 5.4, "states_of_both_spins_at_fermi_level_per_eV_per_atom": 0.56, "plasma_energy_eV": 4.8, "root_mean_square_fermi_speed_1e6_m_per_s": 0.55, "coupling_weighted_logarithmic_mean_phonon_energy_meV": 11, "coupling_weighted_root_mean_square_phonon_energy_meV": 13, "lambda_times_mean_square_phonon_energy_meV2": 57, "phonon_energy_below_which_half_of_lambda_lies_meV": 11, "highest_phonon_energy_meV": 22}, "ground_state": {"method": "r²SCAN", "program": "dft", "energy_above_hull_meV_per_atom": 0, "magnetic_order": "none"}, "notes_on_the_results": {"notes": ["With an eighth of the points on the mesh for the Fermi surface, λ comes out within 1%. The full mesh's density of states is within 3% of the converged one. The phonons' own mesh wasn't refined. At q = (0.5, 0, 0.5) in the reciprocal axes of the cell that is given, where a distortion would double the primitive cell, the phonons are merely interpolated, so an instability there could be missed."]}, "run_times": {"this_property": ["r²SCAN single point (3 atoms, 147 k-points): 3 s on 4 vCPUs (AMD EPYC 9R45).", "r²SCAN relaxation, 2 runs (3 atoms, 5 steps): 13 s (800 k-points) and 27 s (3,888 k-points) on 4 vCPUs.", "r²SCAN DFPT electron–phonon coupling with its ground state, Boltzmann resistivity and Eliashberg equations (3 atoms, 864 k-points, 32-point q-mesh, 16,384-point fine k- and q-mesh): 23 min on 60 vCPUs (Intel Xeon).", "Together these used 23 vCPU-hours."]}}